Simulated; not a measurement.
{"what": "The passage of one Mo atom through monolayer 1H-WS₂ with two neighbouring S vacancies in the upper face.", "series": ["Metals through monolayer 1H-WS₂ with two neighbouring S vacancies in the upper face (the metal changes)", "Mo through openings in monolayer 1H-WS₂ (the opening changes)"], "method": "Plane-wave PAW DFT in our DFT code, with a smooth cutoff about 450 eV, Gaussian smearing of 0.01 eV, a dipole correction and a search for lower electronic states at each minimum and top. Structures, and every value that names no other method, are from r²SCAN+rVV10 on Γ alone, at its own lattice constant. The values of HSE06+rVV10, rev-vdW-DF2, RPBE are single points at those structures, and not their own minima or saddles. HSE06's rVV10 has our DFT code's own fitted damping. RPBE has no dispersion. Each value under energies includes the change that r²SCAN+rVV10 gave on a Γ-centred 3×3 k-mesh. The periodic cell is neutral, with one guest, and the sheet free-standing, with no substrate, metal film or field. Energies are static, with no zero-point or thermal terms, and with collinear spin and no spin–orbit coupling.", "search": "The learned potential PET-MAD-S 1.6 proposed the structures: it dropped the atom on up to ten spots of each face (or of one, where they're alike) and put it at 16 random places in the sheet, all within 2.3 Å of the defect's middle, and relaxed 14 ways through, of which 3 had their minima relaxed in DFT. The minima and tops given here were then relaxed in r²SCAN+rVV10, with every atom free and the cell fixed, the tops by a climbing elastic band. The atom was also dropped into the widest channel in r²SCAN+rVV10 itself. The path is the lowest over all those hops, which may be joined through copies by symmetry. Hops that looked far lower than the highest weren't climbed. No path was tried on which the atom stays behind in place of one of the sheet's, so a lower route may exist.", "lab_check": "The barriers are unchecked, as we found no measured one for a metal's passage through a known opening. Against related measurements, mostly on supported sheets or bulk crystals, r²SCAN+rVV10 missed two of our marks. Taking a top under the free atom's energy plus 0.3 eV as passable, it gave 4 of 5 reported outcomes (3 of them inferred with DFT's help), but not the only one that was blocked, Au at bilayer silica. For K on graphene it gave a binding 46% (0.46 eV) stronger, and a height just over 7% lower, than those on graphite, against marks of 25% and 7%. It met our marks on 6 bond lengths in graphene's holes (1.2% off on average; 4 are EXAFS fits of N-doped carbon powders) and on adatoms' sites and magnetism (5 of 6 right, but not Co's site).", "known_errors": "The search can miss a lower path or minimum. A second one, with other random starts and twice the effort, moved 5 of 58 random cases' barriers by over 0.1 eV: one down by 0.4 eV (53%), and four up by 8 to 14%. Another learned potential led DFT to a barrier over 0.1 eV lower in 2 of 27 (by 4 to 5%), and to such a deeper minimum in 1 of 28 (by 7% of its binding). Cells about twice as large moved 10 barriers by 0.05 eV on average (1.5% of their mean, but 45% of the smallest), and their binding energies by up to 7%, though the cases that depend most on the k-mesh weren't among them. In 4 cases VASP, on the same structures, differed by up to 0.02 eV in the barrier (at most 8%) and up to 0.13 eV in the binding energy (29% of that one).", "definitions": "A minimum counts if the guest has pulled none of the sheet's atoms from its place and lies within 3.1 Å of the defect's axis, or else only where no other was found. A landing is the lowest such one that an atom dropped from that side relaxed into, which can lie within the sheet, or at which the proposed paths stopped at over 2.1 Å from the middle on that side, if the way from there has the same top. A barrier is the path's top over that landing, so it leaves out the energy to get away again afterwards. The binding energy is the free atom's and the empty sheet's, less that of the deepest minimum that counts, which needn't lie on the path. A height is over the sheet's middle plane, as that lies about the atom. The solid metal is bcc Mo.", "empty_sheet": {"cell": "W27S52", "unstrained_lattice_constant_A": 3.17, "faces_are_alike": false, "widest_straight_channel_radius_to_the_nuclei_A": 1.66, "cell_moment_muB": {"r²SCAN+rVV10": 0.0, "HSE06+rVV10": 0.0, "rev-vdW-DF2": 0.0, "RPBE": 0.0}, "highest_filled_and_lowest_empty_level_from_the_upper_vacuum_eV": {"r²SCAN+rVV10": [-5.89, -4.6], "HSE06+rVV10": [-6.15, -4.44]}, "about": "This is the lowest form that was found from starts near the plain cut. One whose atoms have hopped to other sites could be lower.", "largest_move_as_the_opening_relaxed_A": 0.27}, "free_atom_moment_muB": {"r²SCAN+rVV10": 6.0, "HSE06+rVV10": 6.0, "rev-vdW-DF2": 6.0, "RPBE": 6.0}, "outcome": "In r²SCAN+rVV10 the cell's moment is 2 μB at the upper landing and 0 at the top, so the barrier assumes that the spin changes freely on the way.", "energies": {"barrier_from_above_eV": {"r²SCAN+rVV10": 4.28, "HSE06+rVV10": 4.28, "rev-vdW-DF2": 4.0, "RPBE": 4.39}, "barrier_from_below_eV": {"r²SCAN+rVV10": 1.69, "HSE06+rVV10": 1.78, "rev-vdW-DF2": 1.14, "RPBE": 1.79}, "binding_energy_eV": {"r²SCAN+rVV10": 3.95, "HSE06+rVV10": 4.01, "rev-vdW-DF2": 4.57, "RPBE": 3.48}, "top_over_the_free_atom_eV": {"r²SCAN+rVV10": 0.33, "HSE06+rVV10": 0.27, "rev-vdW-DF2": -0.57, "RPBE": 0.91}, "deepest_minimum_over_the_solid_metal_eV": {"r²SCAN+rVV10": 2.04}, "top_over_the_solid_metal_eV": {"r²SCAN+rVV10": 6.32}, "deepest_minimum_over_an_adatom_on_the_perfect_sheet_eV": {"r²SCAN+rVV10": -3.14, "HSE06+rVV10": -3.22, "rev-vdW-DF2": -3.59, "RPBE": -3.17}, "top_over_an_adatom_on_the_perfect_sheet_eV": {"r²SCAN+rVV10": 1.14, "HSE06+rVV10": 1.07, "rev-vdW-DF2": 0.4, "RPBE": 1.22}}, "agreement": {"barrier_from_above": "The 4 functionals span 0.39 eV (9% of r²SCAN+rVV10's value), and agree on the sign.", "binding_energy": "The 4 functionals span 1.09 eV (28% of r²SCAN+rVV10's value), and agree on the sign.", "top_over_the_free_atom": "The 4 functionals span 1.48 eV (448% of r²SCAN+rVV10's value), and differ in sign."}, "rates": {"about": "log₁₀ of the passages a second of an atom at the upper landing, by Arrhenius's law with an assumed, and not calculated, attempt frequency of 10¹³ per second. It leaves out getting away on the far side, and the atom's leaving by easier ways.", "at_100_C": {"r²SCAN+rVV10": -44.8, "HSE06+rVV10": -44.8, "rev-vdW-DF2": -41.0, "RPBE": -46.3, "spread_in_decades": 5.3}, "at_400_C": {"r²SCAN+rVV10": -19.0, "HSE06+rVV10": -19.0, "rev-vdW-DF2": -16.9, "RPBE": -19.9, "spread_in_decades": 2.9}}, "landing_from_above": {"height_A": 1.92, "nearest_neighbours_A": {"W": [2.49, 2.62, 2.86], "S": [2.57, 2.71]}, "guest_hirshfeld_moment_muB": 1.49, "guest_bader_charge_e": 0.51, "largest_move_of_a_sheet_atom_A": 0.14, "cell_moment_muB": {"r²SCAN+rVV10": 2.0, "HSE06+rVV10": 2.0, "rev-vdW-DF2": 2.0, "RPBE": 2.0}, "highest_filled_and_lowest_empty_level_from_the_upper_vacuum_eV": {"r²SCAN+rVV10": [-5.19, -4.5], "HSE06+rVV10": [-5.5, -4.31]}}, "landing_from_below": {"height_A": -3.02, "nearest_neighbours_A": {"S": [2.42, 2.43, 2.45], "W": [2.96]}, "guest_hirshfeld_moment_muB": 3.71, "guest_bader_charge_e": 0.88, "largest_move_of_a_sheet_atom_A": 0.16, "cell_moment_muB": {"r²SCAN+rVV10": 4.0, "HSE06+rVV10": 4.0, "rev-vdW-DF2": 4.0, "RPBE": 4.0}, "highest_filled_and_lowest_empty_level_from_the_upper_vacuum_eV": {"r²SCAN+rVV10": [-5.06, -4.58], "HSE06+rVV10": [-5.29, -4.41]}}, "top_of_the_path": {"height_A": -0.03, "nearest_neighbours_A": {"W": [2.26, 2.41, 2.65, 3.06], "S": [2.36, 2.46, 2.5]}, "guest_hirshfeld_moment_muB": 0.0, "guest_bader_charge_e": 0.52, "sheet_bonds_opened": ["S–W from 2.37 to 4.15 Å"], "sheet_bonds_made": ["S–W from 3.99 to 2.60 Å"], "largest_move_of_a_sheet_atom_A": 1.5, "cell_moment_muB": {"r²SCAN+rVV10": 0.0, "HSE06+rVV10": 0.0, "rev-vdW-DF2": 0.0, "RPBE": 0.0}, "highest_filled_and_lowest_empty_level_from_the_upper_vacuum_eV": {"r²SCAN+rVV10": [-5.33, -4.76], "HSE06+rVV10": [-5.58, -4.63]}, "energy_of_bending_the_sheet_alone_eV": 6.18}, "path": {"about": "From above to below, in r²SCAN+rVV10, without the finer mesh. Energies count from the landing from above, and the images' include the smearing's entropy.", "steps": [{"minimum_eV": 0.0, "height_A": 1.92, "nearest_neighbours_A": {"W": [2.49, 2.62, 2.86], "S": [2.57, 2.71]}}, {"hop": "climbed", "top_eV": 4.23, "images_height_A": [1.92, 1.14, 1.06, 0.76, 0.7, -0.03, -0.65, -0.85, -1.33], "images_eV": [0.0, 1.47, 1.65, 2.73, 3.02, 4.23, 3.64, 3.8, 3.06], "images_cell_moment_muB": [2.0, 0.0, 0.0, 0.0, 0.0, 0.0, 0.0, 0.0, 0.0], "its_dips_relaxed": [{"minimum_eV": 3.43, "height_A": -0.87, "nearest_neighbours_A": {"S": [2.35, 2.38, 2.4, 2.4, 2.68], "W": [2.45, 2.62, 2.65]}}]}, {"minimum_eV": 3.06, "height_A": -1.33, "nearest_neighbours_A": {"S": [2.27, 2.33, 2.53, 2.55], "W": [2.4, 2.66, 2.84]}}, {"hop": "climbed", "top_eV": 4.01, "images_height_A": [-1.33, -1.62, -2.22, -2.61, -3.06, -3.46, -3.3], "images_eV": [3.06, 3.41, 4.01, 3.48, 2.72, 2.88, 2.87], "images_cell_moment_muB": [0.0, 2.0, 2.0, 2.0, 4.0, 4.0, 4.0], "its_dips_relaxed": [{"minimum_eV": 2.72, "height_A": -3.06, "nearest_neighbours_A": {"S": [2.44, 2.44, 2.45], "W": [2.99]}}]}, {"minimum_eV": 2.87, "height_A": -3.3, "nearest_neighbours_A": {"S": [2.51, 2.52, 2.58]}}, {"hop": "climbed", "top_eV": 2.9, "images_height_A": [-3.3, -3.32, -3.35, -3.33, -3.19, -3.02], "images_eV": [2.87, 2.88, 2.9, 2.84, 2.69, 2.58], "images_cell_moment_muB": [4.0, 4.0, 4.0, 4.0, 4.0, 4.0]}, {"minimum_eV": 2.58, "height_A": -3.02, "nearest_neighbours_A": {"S": [2.42, 2.43, 2.45], "W": [2.96]}}], "crosses_this_far_from_the_axis_A": 0.4, "higher_paths_tops_eV": [4.46, 5.05]}, "structures": {"about": "Cartesian positions in Å, from r²SCAN+rVV10, of the guest and of 24 of the sheet's atoms about its way.", "cell": [[14.265, 8.236, 0.0], [-14.265, 8.236, 0.0], [0.0, 0.0, 17.0]], "empty": ["W 2.26 -0.50 -0.12", "S 3.82 -1.36 1.51", "S 3.96 -1.36 -1.60", "S -3.84 1.38 1.53", "S -3.96 1.39 -1.59", "W -0.72 -0.42 -0.20", "S 0.77 -1.39 -1.75", "W -2.30 2.25 -0.09", "S -0.82 1.36 -1.75", "S -2.33 4.03 1.52", "S -2.40 4.11 -1.60", "W 0.70 2.21 -0.12", "S 2.15 1.24 1.50", "S 2.37 1.37 -1.62", "S 0.73 3.99 1.51", "S 0.80 4.10 -1.60", "W 3.91 2.26 0.03", "W -2.32 -3.15 -0.02", "S -0.73 -4.01 1.53", "S -0.77 -4.12 -1.59", "W 0.80 -3.12 -0.10", "W -3.89 -0.43 -0.02", "S -2.17 -1.25 1.49", "S -2.35 -1.36 -1.65"], "landing_from_above": ["Mo -0.48 0.95 1.72", "W 2.28 -0.53 -0.15", "S 3.82 -1.38 1.51", "S 3.99 -1.36 -1.61", "S -3.85 1.38 1.54", "S -3.97 1.38 -1.58", "W -0.70 -0.45 -0.33", "S 0.86 -1.42 -1.84", "W -2.30 2.24 -0.08", "S -0.81 1.39 -1.81", "S -2.33 4.04 1.53", "S -2.39 4.13 -1.58", "W 0.75 2.22 -0.20", "S 2.07 1.18 1.53", "S 2.43 1.34 -1.65", "S 0.72 3.99 1.48", "S 0.79 4.18 -1.63", "W 3.90 2.25 0.04", "W -2.31 -3.14 -0.02", "S -0.70 -3.99 1.51", "S -0.80 -4.13 -1.61", "W 0.82 -3.14 -0.16", "W -3.92 -0.43 -0.02", "S -2.15 -1.18 1.48", "S -2.44 -1.40 -1.69"], "landing_from_below": ["Mo 0.86 2.28 -3.18", "W 2.31 -0.52 -0.16", "S 3.83 -1.36 1.51", "S 4.00 -1.40 -1.61", "S -3.84 1.38 1.53", "S -4.00 1.39 -1.60", "W -0.74 -0.42 -0.20", "S 0.77 -1.39 -1.75", "W -2.35 2.26 -0.13", "S -0.90 1.33 -1.81", "S -2.34 4.02 1.51", "S -2.42 4.14 -1.61", "W 0.75 2.14 -0.23", "S 2.17 1.23 1.45", "S 2.49 1.29 -1.70", "S 0.72 3.92 1.42", "S 0.79 4.20 -1.65", "W 3.93 2.26 0.00", "W -2.32 -3.15 0.00", "S -0.72 -4.00 1.55", "S -0.77 -4.12 -1.57", "W 0.80 -3.10 -0.08", "W -3.90 -0.43 -0.02", "S -2.17 -1.24 1.50", "S -2.37 -1.36 -1.64"], "top_of_the_path": ["Mo 0.04 0.41 -0.04", "W 2.49 -0.59 -0.15", "S 3.92 -1.41 1.54", "S 4.05 -1.41 -1.69", "S -3.79 1.48 1.58", "S -3.92 1.31 -1.51", "W -0.74 -1.56 0.78", "S 0.80 -1.39 -1.54", "W -2.30 2.39 -0.14", "S -0.82 1.63 -1.88", "S -2.26 4.14 1.47", "S -2.44 4.21 -1.66", "W 0.81 2.66 -0.43", "S 1.94 1.27 1.33", "S 2.43 1.38 -1.76", "S 0.78 4.18 1.36", "S 0.82 4.47 -1.88", "W 3.88 2.28 -0.09", "W -2.55 -3.37 0.15", "S -0.72 -4.01 1.64", "S -0.87 -4.13 -1.51", "W 0.93 -3.35 -0.08", "W -3.96 -0.43 0.19", "S -2.66 -1.52 2.05", "S -2.21 -1.39 -1.11"]}, "run_times": ["relaxation with r²SCAN+rVV10 in our DFT code (3 atoms): 5 s on 8 vCPUs (AMD EPYC).", "starting structures, relaxed by the learned potential PET-MAD-S 1.6 (79 atoms): 59 s on 4 vCPUs (AMD EPYC).", "r²SCAN+rVV10 relaxations in our DFT code, with searches for lower electronic states, 40 runs (79 to 80 atoms): 67 to 884 s each on 16 vCPUs (AMD EPYC).", "a search for resting places and paths, by the learned potential PET-MAD-S 1.6 (80 atoms): 3,677 s on 8 vCPUs (AMD EPYC).", "r²SCAN+rVV10 climbing elastic band in our DFT code, with a search for lower electronic states at its top, 15 runs (80 atoms): 582 to 6,182 s each on 16 vCPUs (AMD EPYC, Intel Xeon).", "single points in our DFT code, with searches for lower electronic states, by r²SCAN+rVV10, rev-vdW-DF2, RPBE, 5 runs (1 to 80 atoms): 29 to 932 s each on 16 vCPUs (AMD EPYC).", "HSE06+rVV10 single point in our DFT code, started from r²SCAN+rVV10's, with searches for lower electronic states, 5 runs (1 to 80 atoms): 16 to 58 s each on one H200.", "single points in our DFT code, with searches for lower electronic states, by r²SCAN+rVV10 (79 atoms): 332 s on 16 vCPUs (AMD EPYC).", "r²SCAN+rVV10 relaxation of the solid metal in our DFT code (1 atoms): 9 s on 8 vCPUs (AMD EPYC)."]}